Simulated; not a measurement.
{"formula": "La4RuTe3", "space_group": "P2/c", "property": "relaxed structure and formation energy", "method": {"name": "r²SCAN+rVV10", "program": "dft"}, "notes": ["A learned potential took the relaxation's first steps, and DFT finished it. No distortion of lower symmetry was looked for, except any that an order of spins or orbitals brings, so the crystal may be unstable against one.", "The values with spin–orbit coupling rest on a further run, with no atom moved. All the others leave it out.", "The hull is built from a list of measured and predicted phases of these elements, in the same method. Most of those were relaxed by a learned potential and then loosely by DFT, which in a few left the potential's cell as it was.", "In our tests the cohesive energies of 22 transition metals missed by 0.4 eV per atom on average, and a compound carries its elements' errors in proportion.", "A label such as La1 counts that element's sites, in the structure's order.", "The formation energy is relative to double hcp La, hcp Ru and trigonal Te.", "Our list of phases has no other structure of this formula, so none was compared."], "caution": "Some of these results are doubtful; see the notes after them.", "values": {"formation_energy_eV_per_atom": -1.433, "energy_above_hull_meV_per_atom": 17, "cohesive_energy_eV_per_atom": 5.32, "band_gap_eV": 0.0, "states_at_fermi_level_per_eV_per_atom": 0.27, "unenhanced_sommerfeld_coefficient_mJ_per_K2_per_mol_of_atoms": 0.64, "density_g_per_cm3": 6.56, "volume_Å3_per_atom": 32.87, "magnetic_order": "none", "formation_energy_with_spin_orbit_eV_per_atom": -1.428, "band_gap_with_spin_orbit_eV": 0.0, "states_at_fermi_level_with_spin_orbit_per_eV_per_atom": 0.27, "dimensions_of_bonding": 3, "is_polar": false, "nearest_neighbours_Å": {"La–Ru": 2.64, "La–Te": 3.2}, "neighbours": {"La1": "2 Ru at 3.00 and 3.11 Å, 4 Te at 3.21 to 3.47 Å and 5 La at 3.99 to 4.22 Å", "La2": "1 Ru at 2.64 Å, 5 Te at 3.20 to 3.63 Å and 2 La at 3.87 and 3.99 Å", "Ru": "6 La (2 at 2.64, 2 at 3.00 and 2 at 3.11 Å, the nearest two 94° apart) [octahedron, uneven bonds, angles 83 to 94°]", "Te1": "6 La (2 at 3.21, 2 at 3.22 and 2 at 3.34 Å)", "Te2": "6 La (2 at 3.20, 2 at 3.21 and 2 at 3.40 Å)", "Te3": "6 La (2 at 3.23, 2 at 3.47 and 2 at 3.63 Å)"}, "lowest_mixture_of_other_formulas": [{"formula": "La6RuTe5", "space_group": "C2/m", "share_of_atoms": 0.9, "formation_energy_eV_per_atom": -1.586, "structure_is_by_analogy": true}, {"formula": "La2Ru", "space_group": "Pnma", "share_of_atoms": 0.075, "formation_energy_eV_per_atom": -0.296, "structure_is_from": "OQMD"}, {"formula": "Ru", "share_of_atoms": 0.025}], "energy_above_that_mixture_meV_per_atom": 17}, "structure": {"cell": {"a": 8.048, "b": 9.013, "c": 7.738, "beta": 110.48}, "sites": [["La", "4g", 0.2183, 0.1068, 0.4901], ["La", "4g", 0.2196, 0.3355, 0.9592], ["Ru", "2e", 0, 0.8644, 0.25], ["Te", "2e", 0, 0.3805, 0.25], ["Te", "2f", 0.5, 0.1236, 0.25], ["Te", "2f", 0.5, 0.6201, 0.25]], "relaxed_in": "r²SCAN+rVV10", "before_relaxation": {"source": "a calculated one from the Alexandria database", "space_group": "P2/c", "cell": {"a": 8.057, "b": 9.082, "c": 7.674, "beta": 109.77}, "sites": [["La", "4g", 0.2157, 0.1091, 0.4985], ["La", "4g", 0.2246, 0.3393, 0.9664], ["Ru", "2e", 0, 0.8721, 0.25], ["Te", "2e", 0, 0.382, 0.25], ["Te", "2f", 0.5, 0.1219, 0.25], ["Te", "2f", 0.5, 0.6184, 0.25]]}}, "notes_on_the_results": {"notes": ["The states at the Fermi level are averaged over about 0.1 eV. Its bands overlap so little that this average may be what gives it most of them, so they and the Sommerfeld coefficient are only rough.", "Through its 4 Te, La1 shares edges with 5 La, and corners with 10 La (La–Te–La 77 to 177°). Through its 5 Te, La2 shares edges with 8 La, and corners with 9 La (La–Te–La 74 to 177°). That count leaves out Ru.", "No lower state came from starting with parallel or opposed spins. The first, coarse run had moments, which died in the relaxation.", "It has no gap, as the valence and conduction bands overlap, by at least 0.15 eV.", "With spin–orbit coupling it has no gap, as the valence and conduction bands overlap by at least 0.15 eV. Without it there is none, as they overlap by at least 0.15 eV. The two overlaps come from different k-points, so a change in them needn't all be the coupling's."], "on_the_method": {"known_error": "On compounds with a large volume per atom in our tests, it missed measured formation enthalpies by 0.06 eV per atom and volumes by 1.7% on average. Its competing phases and elements may have used any of our builds. Put on one zero, their energies agreed within 0.13 meV per atom in nine of ten, but about one magnetic run in fifty ended in another state."}}, "run_times": {"relaxation_and_ground_state": ["The learned potential PET-MAD, first guess at the structure, which DFT may not use (16 atoms): 10 s on 4 vCPUs (Intel Xeon).", "r²SCAN+rVV10 single point, 12 runs: from 11 s (16 atoms, 72 k-points, light settings) to 43 s (32 atoms, 30 k-points, spin-polarised, light settings) on 16 vCPUs (AMD EPYC), summing to 5.4 min.", "r²SCAN+rVV10 relaxation, 2 runs (16 atoms, 72 k-points, spin-polarised, 8 steps): 1.7 to 2.8 min each on 16 vCPUs (AMD EPYC).", "r²SCAN+rVV10 single point with band energies, 3 runs (16 atoms, 90 k-points): from 21 s (bands at 17 k-points) to 54 s (bands at 162 k-points) on 16 vCPUs (AMD EPYC), summing to 98 s.", "r²SCAN+rVV10 single point with density of states (16 atoms, 40 k-points, 320-point k-mesh for the density of states): 26 s on 16 vCPUs (AMD EPYC).", "r²SCAN+rVV10+SOC single point with density of states (16 atoms, 40 k-points, 320-point k-mesh for the density of states): 1.8 min on 16 vCPUs (AMD EPYC).", "r²SCAN+rVV10+SOC single point with band energies (16 atoms, 40 k-points, bands at 14 k-points): 50 s on 16 vCPUs (AMD EPYC).", "Together these used 3.9 vCPU-hours."]}}